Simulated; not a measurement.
{"formula": "BaBi3Fe3TiO12", "space_group": "R3", "property": "band gap", "method": {"name": "HSE06, without phonons or spin–orbit coupling, but for the values that name the coupling", "program": "dft", "known_error": "In our tests on 44 magnetic insulators of 3d metals, HSE06 missed the measured gap, mostly an edge of absorption, by 0.7 eV on average, and was usually too wide."}, "notes": ["Excitations within a partly filled d shell can absorb light far below this gap.", "That is with the moments along c, and is only an estimate, since a magnet's band edges may be other states in the two methods.", "The remaining notes are on the crystal's structure and ground state.", "r²SCAN+U can choose the wrong magnetic order, or give one to a crystal that really has none."], "values": {"band_gap_eV": 3.54, "gap_type": null, "least_direct_gap_eV": null, "band_gap_with_spin_orbit_eV": 3.49, "sizes_of_the_largest_moments_within_atomic_spheres_μB": {"Fe": 4.01, "O": 0.12}}, "structure": {"cell": {"a": 5.623, "c": 27.9}, "sites": [["Ba", "3a", 0, 0, 0.0004], ["Bi", "3a", 0, 0, 0.2341], ["Bi", "3a", 0, 0, 0.4846], ["Bi", "3a", 0, 0, 0.7337], ["Fe", "3a", 0, 0, 0.1264], ["Fe", "3a", 0, 0, 0.3748], ["Fe", "3a", 0, 0, 0.877], ["Ti", "3a", 0, 0, 0.6197], ["O", "9b", 0.0037, 0.4444, 0.2555], ["O", "9b", 0.1135, 0.7621, 0.8428], ["O", "9b", 0.1238, 0.3475, 0.0918], ["O", "9b", 0.1543, 0.7997, 0.3422]], "relaxed_in": "r²SCAN+U (U = 2.5 eV on Fe and 1.4 eV on Ti)", "starting_structure": "a calculated one from the Materials Project"}, "ground_state": {"method": "r²SCAN+U", "program": "dft", "energy_above_hull_meV_per_atom": 20, "band_gap_eV": 2.63, "band_gap_with_spin_orbit_eV": 2.58, "magnetic_order": "antiferromagnetic"}, "notes_on_the_results": {"notes": ["Whether the gap is direct is left open, since the calculated cell, of 40 atoms, is nearly 4 copies of a smaller one, whose bands it folds together.", "The gap with spin–orbit coupling is HSE06's, less the 0.05 eV that the coupling takes from the gap in r²SCAN+U on this structure."]}, "run_times": {"this_property": ["HSE06 single point with band energies (40 atoms, 16 k-points, bands at 4 k-points, spin-polarised): 2.4 min on 32 vCPUs (AMD EPYC)."]}}